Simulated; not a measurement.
{"material": "AgMg(110) on LaB₆(111) (calcium hexaboride structure)", "family": "metal films on borides", "design": {"metal": "AgMg(110)", "substrate": "LaB6(111)"}, "interface": "AgMg(110) on LaB₆(111) (calcium hexaboride structure)", "metal_structure": "caesium chloride", "model": "A clean film on a clean face, at 0 K. It is strained to a common cell with at least six of its atoms to a layer, and never to a smaller one or a multiple of that, even where the two lattices match, so it usually meets the face at many different sites. The work of adhesion is the work to part them, or twice the metal's surface energy if that is less. The contact angle follows from it by the Young–Dupré equation.", "method": "r²SCAN+rVV10 with PAW at 450 eV, in the DFT code. The learned potential PET-MAD searched for the face's reconstruction and the film's placing, and DFT relaxed the lowest that it found, with the ceramic's lower half held and the film's outer layers rigid. There is no dipole correction. Each material's crystal and surface energy, and an insulator's band edges, were calculated once beforehand, and aren't among this design's timed runs.", "check_against_measurements": {"summary": "The work of adhesion was compared with published wetting, mostly read at second hand (Samsonov 1973, Passerone 2006 and 2007, and others). Nearly all is of liquid drops, whose works were divided by 0.78, the median ratio of the liquids' measured tensions to the calculated surface energies. On 18 pairs, changes were 1.21 J/m² off, against 1.36 for predicting none. All 18 were calculated to wet fully, though 13 were measured at over 90°, perhaps on oxidised faces. Each value is then twice the metal's surface energy, whatever the substrate. With one disputed pair, Cu on TiB₂, the method is no better than predicting no change. The height is unchecked. Those pairs are all on TiB₂, ZrB₂ and HfB₂, so the other borides are unchecked, as are films of Sb, Bi and compounds.", "properties": {"work of adhesion": {"bar": "missed, with an error in a change of 1.21 J/m² where at most 0.45 was allowed, and 55% of signs right where 80% were needed", "least_change_taken_as_resolved": "1.3 J/m²"}}}, "warnings": ["The film is perfectly ordered, and none of its elements is let gather at a face. Its contact angle is only formal."], "caution": "Some of these results are doubtful; see the notes after them.", "work_of_adhesion_J_per_m2": 1.61, "work_to_part_J_per_m2": 1.61, "work_to_part_before_sides_relax_J_per_m2": 2.12, "work_to_part_by_PET_MAD_J_per_m2": 1.37, "given_back_as_sides_relax_J_per_m2": {"film": 0.21, "ceramic": 0.3}, "contact_angle_degrees": 62, "metal_surface_energy_J_per_m2": 1.09, "ceramic_surface_energy_mean_of_both_faces_J_per_m2": 1.83, "first_layer_above_highest_ceramic_atom_angstrom": 1.88, "first_layer_to_nearest_ceramic_atom": {"Ag–B": {"least_angstrom": 2.47, "mean_angstrom": 2.55, "film_atoms": 10, "film_atoms_near_the_least": 9, "near_means_within_angstrom": 0.35}, "Ag–La": {"least_angstrom": 3.13, "mean_angstrom": 3.28, "film_atoms": 10, "film_atoms_near_the_least": 9, "near_means_within_angstrom": 0.35}, "Mg–B": {"least_angstrom": 2.49, "mean_angstrom": 2.54, "film_atoms": 10, "film_atoms_near_the_least": 10, "near_means_within_angstrom": 0.35}, "Mg–La": {"least_angstrom": 3.28, "mean_angstrom": 3.57, "film_atoms": 10, "film_atoms_near_the_least": 6, "near_means_within_angstrom": 0.35}}, "in_the_top_angstrom_of_a_cell_of_the_bare_face": "6 B and 1 La", "area_angstrom2": 148.9, "film_principal_strains": [0.0338, -0.0576], "angle_as_laid_between_film_shortest_in_plane_bond_and_face_shortest_repeat_degrees": 0.0, "k_mesh": [4, 1, 1], "crystals": ["LaB₆ is indexed in Pm-3m, with a = 4.147 Å, as DFT relaxed it. It started from the Crystallography Open Database's entry 2104747, which PET-MAD relaxed first.", "AgMg is indexed in Pm-3m, with a = 3.288 Å, as DFT relaxed it. It started from the Crystallography Open Database's entry 1509456, which PET-MAD relaxed first."], "structure_relaxed_by_PET_MAD": {"cell_angstrom": [[5.864, 0.0, 0.0], [2.932, 25.394, 0.0], [0.0, 0.0, 28.235]], "elements": ["B", "B", "B", "B", "B", "B", "B", "B", "B", "B", "B", "B", "B", "B", "B", "La", "La", "La", "La", "La", "B", "B", "B", "B", "B", "B", "B", "B", "B", "B", "B", "B", "B", "B", "B", "B", "B", "B", "B", "B", "B", "B", "B", "B", "B", "B", "B", "B", "B", "B", "La", "La", "La", "La", "La", "B", "B", "B", "B", "B", "B", "B", "B", "B", "B", "B", "B", "B", "B", "B", "B", "B", "B", "B", "B", "B", "B", "B", "B", "B", "B", "B", "B", "B", "B", "La", "La", "La", "La", "La", "B", "B", "B", "B", "B", "B", "B", "B", "B", "B", "B", "B", "B", "B", "B", "B", "B", "B", "B", "B", "B", "B", "B", "B", "B", "B", "B", "B", "B", "B", "La", "La", "La", "La", "La", "B", "B", "B", "B", "B", "B", "B", "B", "B", "B", "B", "B", "B", "B", "B", "Mg", "Mg", "Mg", "Mg", "Mg", "Mg", "Mg", "Mg", "Mg", "Mg", "Ag", "Ag", "Ag", "Ag", "Ag", "Ag", "Ag", "Ag", "Ag", "Ag", "Mg", "Mg", "Mg", "Mg", "Mg", "Mg", "Mg", "Mg", "Mg", "Mg", "Ag", "Ag", "Ag", "Ag", "Ag", "Ag", "Ag", "Ag", "Ag", "Ag", "Mg", "Mg", "Mg", "Mg", "Mg", "Mg", "Mg", "Mg", "Mg", "Mg", "Ag", "Ag", "Ag", "Ag", "Ag", "Ag", "Ag", "Ag", "Ag", "Ag", "Mg", "Mg", "Mg", "Mg", "Mg", "Mg", "Mg", "Mg", "Mg", "Mg", "Ag", "Ag", "Ag", "Ag", "Ag", "Ag", "Ag", "Ag", "Ag", "Ag"], "positions_angstrom": [[6.673, 19.849, 5.5], [3.741, 24.928, 5.5], [3.741, 4.613, 5.5], [6.673, 9.692, 5.5], [3.741, 14.77, 5.5], [2.933, 16.17, 5.501], [5.865, 21.248, 5.501], [5.865, 0.933, 5.501], [2.933, 6.012, 5.501], [5.865, 11.091, 5.501], [5.057, 19.848, 5.502], [7.989, 24.927, 5.502], [2.125, 4.612, 5.502], [5.057, 9.691, 5.502], [2.125, 14.77, 5.502], [5.864, 16.929, 5.956], [2.932, 22.008, 5.956], [2.932, 1.693, 5.956], [5.864, 6.772, 5.956], [2.932, 11.85, 5.956], [7.925, 19.126, 6.272], [4.993, 24.204, 6.272], [4.993, 3.889, 6.272], [2.061, 8.968, 6.272], [4.993, 14.047, 6.272], [2.932, 17.616, 6.272], [5.864, 22.694, 6.272], [5.864, 2.379, 6.272], [2.932, 7.458, 6.272], [5.864, 12.537, 6.272], [3.804, 19.126, 6.273], [6.736, 24.204, 6.273], [0.872, 3.889, 6.273], [3.804, 8.968, 6.273], [6.736, 14.047, 6.273], [3.814, 18.113, 7.732], [6.746, 23.192, 7.732], [0.881, 2.876, 7.732], [3.814, 7.955, 7.732], [6.746, 13.034, 7.732], [2.932, 19.64, 7.731], [5.864, 24.719, 7.731], [5.864, 4.404, 7.731], [2.932, 9.483, 7.731], [5.864, 14.561, 7.731], [7.914, 18.113, 7.731], [4.982, 23.192, 7.731], [4.982, 2.877, 7.731], [2.05, 7.955, 7.731], [4.982, 13.034, 7.731], [2.934, 15.234, 8.316], [5.866, 20.313, 8.316], [2.934, 25.392, 8.316], [2.934, 5.076, 8.316], [5.866, 10.155, 8.316], [4.984, 17.437, 8.723], [7.917, 22.516, 8.723], [2.052, 2.201, 8.723], [4.984, 7.28, 8.723], [2.052, 12.358, 8.723], [5.864, 15.913, 8.723], [2.932, 20.992, 8.723], [2.932, 0.677, 8.723], [5.864, 5.756, 8.723], [2.932, 10.834, 8.723], [6.744, 17.437, 8.723], [3.812, 22.516, 8.723], [3.812, 2.201, 8.723], [0.88, 7.28, 8.723], [3.812, 12.358, 8.723], [6.74, 16.416, 10.17], [3.804, 21.505, 10.163], [3.812, 1.185, 10.164], [0.885, 6.263, 10.161], [3.815, 11.342, 10.176], [5.857, 17.943, 10.164], [2.929, 23.03, 10.157], [2.933, 2.704, 10.166], [5.869, 7.788, 10.169], [2.933, 12.861, 10.177], [4.982, 16.414, 10.168], [7.913, 21.501, 10.16], [2.055, 1.184, 10.162], [4.992, 6.262, 10.166], [2.058, 11.34, 10.176], [2.927, 18.613, 10.813], [5.875, 23.707, 10.807], [5.872, 3.372, 10.799], [2.95, 8.458, 10.831], [5.874, 13.528, 10.845], [2.048, 15.732, 11.187], [4.975, 20.83, 11.159], [4.99, 0.507, 11.158], [2.062, 5.58, 11.16], [4.993, 10.664, 11.194], [5.849, 19.304, 11.159], [2.932, 24.387, 11.154], [2.934, 4.057, 11.166], [5.875, 9.142, 11.187], [2.929, 14.211, 11.192], [3.805, 15.732, 11.18], [6.73, 20.826, 11.158], [0.879, 0.509, 11.16], [3.819, 5.576, 11.162], [6.751, 10.663, 11.189], [6.738, 19.797, 12.602], [3.82, 24.889, 12.622], [3.83, 4.558, 12.611], [6.775, 9.638, 12.642], [3.825, 14.713, 12.646], [2.926, 16.259, 12.636], [5.86, 21.351, 12.609], [5.868, 1.016, 12.622], [2.941, 6.102, 12.61], [5.877, 11.182, 12.655], [4.949, 19.806, 12.601], [7.922, 24.891, 12.628], [2.043, 4.553, 12.612], [4.988, 9.636, 12.648], [2.04, 14.713, 12.654], [5.851, 16.914, 12.904], [2.911, 22.081, 12.887], [2.95, 1.662, 12.941], [5.913, 6.764, 12.909], [2.95, 11.844, 12.961], [7.902, 19.113, 13.598], [5.025, 24.208, 13.574], [4.993, 3.86, 13.614], [2.084, 8.939, 13.643], [4.998, 14.028, 13.658], [2.907, 17.623, 13.626], [5.884, 22.709, 13.625], [5.86, 2.396, 13.562], [2.945, 7.451, 13.608], [5.87, 12.542, 13.656], [3.765, 19.125, 13.6], [6.726, 24.217, 13.599], [0.866, 3.865, 13.611], [3.818, 8.936, 13.65], [6.729, 14.034, 13.668], [4.488, 12.722, 15.774], [8.93, 35.563, 14.99], [7.306, 17.836, 15.65], [8.821, 15.262, 14.985], [5.752, 20.347, 14.859], [5.737, 25.363, 15.77], [7.349, 22.865, 15.716], [5.952, 30.461, 14.884], [9.993, 27.955, 15.758], [4.584, 32.998, 15.724], [5.864, 15.294, 15.68], [7.402, 12.698, 15.761], [8.726, 20.365, 15.544], [4.373, 17.861, 15.62], [4.405, 22.872, 15.6], [7.142, 27.999, 15.7], [8.612, 25.392, 15.446], [7.478, 32.974, 15.604], [2.991, 30.484, 15.616], [6.002, 35.508, 15.716], [6.347, 13.953, 18.118], [2.612, 11.47, 18.087], [8.887, 18.961, 17.976], [4.643, 16.49, 17.989], [5.195, 21.5, 17.879], [7.639, 26.502, 18.026], [3.56, 24.038, 17.987], [9.251, 31.689, 18.086], [5.768, 29.152, 18.022], [7.434, 34.301, 18.04], [3.373, 14.088, 17.907], [5.634, 11.347, 17.875], [6.027, 18.98, 17.797], [7.572, 16.466, 17.979], [8.092, 21.516, 18.005], [4.717, 26.55, 18.132], [6.443, 23.957, 18.076], [6.258, 31.814, 17.886], [8.688, 29.019, 18.08], [10.377, 34.308, 18.113], [4.358, 12.657, 20.41], [9.343, 35.512, 20.41], [6.118, 17.736, 20.41], [8.17, 15.196, 20.41], [4.065, 20.275, 20.41], [5.824, 25.354, 20.41], [7.877, 22.815, 20.41], [7.584, 30.433, 20.41], [9.636, 27.893, 20.41], [5.531, 32.972, 20.41], [5.238, 15.196, 20.41], [7.29, 12.657, 20.41], [6.997, 20.275, 20.41], [3.185, 17.736, 20.41], [4.945, 22.815, 20.41], [6.704, 27.893, 20.41], [8.756, 25.354, 20.41], [8.463, 32.972, 20.41], [4.651, 30.433, 20.41], [6.411, 35.512, 20.41], [6.264, 13.927, 22.735], [2.452, 11.387, 22.735], [8.024, 19.006, 22.735], [4.212, 16.466, 22.735], [5.971, 21.545, 22.735], [7.73, 26.624, 22.735], [3.918, 24.084, 22.735], [9.49, 31.702, 22.735], [5.678, 29.163, 22.735], [7.437, 34.242, 22.735], [3.332, 13.927, 22.735], [5.384, 11.387, 22.735], [5.091, 19.006, 22.735], [7.144, 16.466, 22.735], [8.903, 21.545, 22.735], [4.798, 26.624, 22.735], [6.851, 24.084, 22.735], [6.557, 31.702, 22.735], [8.61, 29.163, 22.735], [10.369, 34.242, 22.735]]}, "structure_relaxed_by_DFT": {"cell_angstrom": [[5.864, 0.0, 0.0], [2.932, 25.394, 0.0], [0.0, 0.0, 28.235]], "elements": ["B", "B", "B", "B", "B", "B", "B", "B", "B", "B", "B", "B", "B", "B", "B", "La", "La", "La", "La", "La", "B", "B", "B", "B", "B", "B", "B", "B", "B", "B", "B", "B", "B", "B", "B", "B", "B", "B", "B", "B", "B", "B", "B", "B", "B", "B", "B", "B", "B", "B", "La", "La", "La", "La", "La", "B", "B", "B", "B", "B", "B", "B", "B", "B", "B", "B", "B", "B", "B", "B", "B", "B", "B", "B", "B", "B", "B", "B", "B", "B", "B", "B", "B", "B", "B", "La", "La", "La", "La", "La", "B", "B", "B", "B", "B", "B", "B", "B", "B", "B", "B", "B", "B", "B", "B", "B", "B", "B", "B", "B", "B", "B", "B", "B", "B", "B", "B", "B", "B", "B", "La", "La", "La", "La", "La", "B", "B", "B", "B", "B", "B", "B", "B", "B", "B", "B", "B", "B", "B", "B", "Mg", "Mg", "Mg", "Mg", "Mg", "Mg", "Mg", "Mg", "Mg", "Mg", "Ag", "Ag", "Ag", "Ag", "Ag", "Ag", "Ag", "Ag", "Ag", "Ag", "Mg", "Mg", "Mg", "Mg", "Mg", "Mg", "Mg", "Mg", "Mg", "Mg", "Ag", "Ag", "Ag", "Ag", "Ag", "Ag", "Ag", "Ag", "Ag", "Ag", "Mg", "Mg", "Mg", "Mg", "Mg", "Mg", "Mg", "Mg", "Mg", "Mg", "Ag", "Ag", "Ag", "Ag", "Ag", "Ag", "Ag", "Ag", "Ag", "Ag", "Mg", "Mg", "Mg", "Mg", "Mg", "Mg", "Mg", "Mg", "Mg", "Mg", "Ag", "Ag", "Ag", "Ag", "Ag", "Ag", "Ag", "Ag", "Ag", "Ag"], "positions_angstrom": [[6.673, 19.849, 5.5], [3.741, 24.928, 5.5], [3.741, 4.613, 5.5], [6.673, 9.692, 5.5], [3.741, 14.77, 5.5], [2.933, 16.17, 5.501], [5.865, 21.248, 5.501], [5.865, 0.933, 5.501], [2.933, 6.012, 5.501], [5.865, 11.091, 5.501], [5.057, 19.848, 5.502], [7.989, 24.927, 5.502], [2.125, 4.612, 5.502], [5.057, 9.691, 5.502], [2.125, 14.77, 5.502], [5.864, 16.929, 5.956], [2.932, 22.008, 5.956], [2.932, 1.693, 5.956], [5.864, 6.772, 5.956], [2.932, 11.85, 5.956], [7.925, 19.126, 6.272], [4.993, 24.204, 6.272], [4.993, 3.889, 6.272], [2.061, 8.968, 6.272], [4.993, 14.047, 6.272], [2.932, 17.616, 6.272], [5.864, 22.694, 6.272], [5.864, 2.379, 6.272], [2.932, 7.458, 6.272], [5.864, 12.537, 6.272], [3.804, 19.126, 6.273], [6.736, 24.204, 6.273], [0.872, 3.889, 6.273], [3.804, 8.968, 6.273], [6.736, 14.047, 6.273], [3.814, 18.113, 7.732], [6.746, 23.192, 7.732], [0.881, 2.876, 7.732], [3.814, 7.955, 7.732], [6.746, 13.034, 7.732], [2.932, 19.64, 7.731], [5.864, 24.719, 7.731], [5.864, 4.404, 7.731], [2.932, 9.483, 7.731], [5.864, 14.561, 7.731], [7.914, 18.113, 7.731], [4.982, 23.192, 7.731], [4.982, 2.877, 7.731], [2.05, 7.955, 7.731], [4.982, 13.034, 7.731], [2.934, 15.234, 8.316], [5.866, 20.313, 8.316], [2.934, 25.392, 8.316], [2.934, 5.076, 8.316], [5.866, 10.155, 8.316], [4.984, 17.437, 8.723], [7.917, 22.516, 8.723], [2.052, 2.201, 8.723], [4.984, 7.28, 8.723], [2.052, 12.358, 8.723], [5.864, 15.913, 8.723], [2.932, 20.992, 8.723], [2.932, 0.677, 8.723], [5.864, 5.756, 8.723], [2.932, 10.834, 8.723], [6.744, 17.437, 8.723], [3.812, 22.516, 8.723], [3.812, 2.201, 8.723], [0.88, 7.28, 8.723], [3.812, 12.358, 8.723], [6.748, 16.417, 10.166], [3.812, 21.503, 10.159], [3.813, 1.182, 10.164], [0.88, 6.263, 10.163], [3.818, 11.34, 10.17], [5.863, 17.946, 10.163], [2.93, 23.031, 10.16], [2.929, 2.709, 10.164], [5.865, 7.793, 10.168], [2.933, 12.866, 10.172], [4.979, 16.416, 10.166], [7.913, 21.501, 10.16], [2.048, 1.183, 10.162], [4.981, 6.262, 10.165], [2.052, 11.34, 10.172], [2.931, 18.626, 10.685], [5.863, 23.708, 10.665], [5.851, 3.382, 10.679], [2.936, 8.464, 10.697], [5.868, 13.542, 10.696], [2.048, 15.742, 11.158], [4.981, 20.831, 11.134], [4.983, 0.509, 11.145], [2.046, 5.588, 11.144], [4.986, 10.672, 11.166], [5.862, 19.3, 11.138], [2.929, 24.38, 11.145], [2.921, 4.057, 11.146], [5.872, 9.14, 11.163], [2.933, 14.21, 11.164], [3.811, 15.738, 11.15], [6.74, 20.833, 11.135], [0.88, 0.513, 11.144], [3.808, 5.581, 11.14], [6.748, 10.671, 11.16], [6.754, 19.798, 12.567], [3.827, 24.887, 12.588], [3.818, 4.561, 12.581], [6.77, 9.643, 12.604], [3.828, 14.716, 12.604], [2.932, 16.271, 12.591], [5.87, 21.357, 12.573], [5.865, 1.027, 12.592], [2.928, 6.114, 12.576], [5.871, 11.194, 12.612], [4.957, 19.808, 12.567], [7.915, 24.888, 12.597], [2.026, 4.557, 12.584], [4.975, 9.638, 12.603], [2.035, 14.717, 12.605], [5.851, 16.918, 12.882], [2.936, 22.042, 12.864], [2.936, 1.686, 12.908], [5.883, 6.769, 12.887], [2.934, 11.854, 12.929], [7.921, 19.126, 13.566], [5.029, 24.201, 13.536], [4.984, 3.868, 13.571], [2.08, 8.957, 13.611], [5.002, 14.04, 13.614], [2.927, 17.63, 13.584], [5.887, 22.712, 13.58], [5.848, 2.406, 13.536], [2.938, 7.46, 13.579], [5.87, 12.551, 13.619], [3.774, 19.125, 13.549], [6.724, 24.212, 13.572], [0.84, 3.881, 13.579], [3.802, 8.945, 13.592], [6.722, 14.042, 13.61], [4.497, 12.741, 15.777], [8.906, 35.57, 14.968], [7.348, 17.843, 15.648], [8.821, 15.262, 14.965], [5.798, 20.341, 14.846], [5.734, 25.365, 15.768], [7.356, 22.884, 15.713], [5.906, 30.464, 14.875], [9.957, 27.961, 15.754], [4.578, 33.021, 15.713], [5.873, 15.292, 15.649], [7.394, 12.716, 15.723], [8.762, 20.365, 15.542], [4.383, 17.873, 15.59], [4.424, 22.88, 15.559], [7.118, 28.017, 15.681], [8.634, 25.414, 15.37], [7.447, 32.992, 15.572], [2.954, 30.493, 15.611], [5.994, 35.515, 15.673], [6.329, 13.962, 18.093], [2.635, 11.48, 18.042], [8.873, 18.971, 17.969], [4.604, 16.489, 17.95], [5.172, 21.497, 17.83], [7.645, 26.502, 17.978], [3.556, 24.04, 17.935], [9.307, 31.686, 18.068], [5.749, 29.162, 18.001], [7.486, 34.319, 18.005], [3.333, 14.105, 17.914], [5.682, 11.351, 17.869], [5.998, 18.973, 17.792], [7.516, 16.486, 18.004], [8.083, 21.52, 17.993], [4.728, 26.552, 18.13], [6.441, 23.95, 18.092], [6.344, 31.812, 17.908], [8.648, 29.035, 18.087], [10.446, 34.312, 18.114], [4.359, 12.658, 20.371], [9.344, 35.512, 20.371], [6.118, 17.737, 20.371], [8.171, 15.198, 20.371], [4.066, 20.276, 20.371], [5.825, 25.355, 20.371], [7.878, 22.816, 20.371], [7.584, 30.434, 20.371], [9.637, 27.894, 20.371], [5.532, 32.973, 20.371], [5.239, 15.198, 20.371], [7.291, 12.658, 20.371], [6.998, 20.276, 20.371], [3.186, 17.737, 20.371], [4.946, 22.816, 20.371], [6.705, 27.894, 20.371], [8.757, 25.355, 20.371], [8.464, 32.973, 20.371], [4.652, 30.434, 20.371], [6.412, 35.513, 20.371], [6.265, 13.928, 22.696], [2.453, 11.388, 22.696], [8.024, 19.007, 22.696], [4.212, 16.467, 22.696], [5.972, 21.546, 22.696], [7.731, 26.625, 22.696], [3.919, 24.085, 22.696], [9.49, 31.704, 22.696], [5.679, 29.164, 22.696], [7.438, 34.243, 22.696], [3.333, 13.928, 22.696], [5.385, 11.388, 22.696], [5.092, 19.007, 22.696], [7.145, 16.467, 22.696], [8.904, 21.546, 22.696], [4.799, 26.625, 22.696], [6.852, 24.085, 22.696], [6.558, 31.704, 22.696], [8.611, 29.164, 22.696], [10.37, 34.243, 22.696]]}, "notes_on_the_results": {"warnings": ["The first layer's atoms have moved sideways against one another by 1.0 Å in rms, so that layer has turned or rearranged under the rest of the film, and the results are for that structure. In PET-MAD this placing takes 1.37 J/m² to part, against a median of 1.36 for all 16.", "The ceramic's top, from which the height is taken, is at its highest B, and 0.23 Å above the bare face's. Of the atoms in its outer 1 Å, 15 of 30 B have risen by 0.15 to 0.23 Å. The rest have kept their heights within 0.1 Å."]}, "run_times": ["search of a film's placings with PET-MAD (220 atoms): 334 s on 16 vCPUs (AMD EPYC).", "r²SCAN+rVV10 relaxation of a slab, 5 runs (80 to 220 atoms): 114 to 1,877 s each on 16 vCPUs (Intel Xeon)."]}